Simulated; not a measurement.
{"material": "amorphous Al₀.₉Si₀.₁O₁.₅₅ on 4H-SiC", "family": "amorphous insulators on GaN and silicon carbide", "design": {"channel": "4H-SiC", "host": "Al", "guest": "Si", "share": 0.1, "nitrogen": 0}, "what": "one periodic stack of amorphous Al₀.₉Si₀.₁O₁.₅₅ and 4H-SiC(0001), with two interfaces", "formula": "Al40C120H24O80Si124", "method": "Quenched from the melt with the learned potential PET-MAD, and partly relaxed in r²SCAN with the channel's inner planes held. The barriers use this stack's line-up, HSE06 edges for the channel, and dielectric-dependent PBE0 edges for the vibrating glass. The channel is two mirrored halves, whose backs are capped with hydrogen and face each other across a gap.", "check_against_measurements": {"summary": "Barriers for holes were compared with 18 photoemission values from three groups, mostly of simple oxides on GaN. A change of insulator within one group's values was 0.63 eV off, against 1.03 eV for predicting no change, but among the metal oxides alone it was hardly better than predicting no change. Barriers for electrons failed the same check (1.6 eV off, no better than no change), and oxynitrides, the interface's own dipole and the other properties are unchecked.", "properties": {"barrier for holes": {"bar": "missed, with an error in a change of 0.63 eV, where 0.5 was allowed and predicting no change gives 1.03", "least_change_taken_as_resolved": "0.65 eV"}}, "failed": {"barrier for electrons": "an error in a change of 1.63 eV, against a bar of 0.50 and 1.60 for predicting no change"}}, "known_limit": "Against 12 measured cases on GaN and SiC, ten of this method's conduction edges were within about 0.8 eV, as often high as low. MgO's was about 3 eV too low, and that of an oxide of Al and Ti 1.5 eV too high. So a change in the barrier for electrons between insulators was no better than predicting none.", "caveats": ["By our own rule, a cell is partly crystallised if its cations' strongest Bragg peak is over half a perfect crystal's. Glassy ones have 0.15 to 0.4 of it, and some lie between.", "The hybrid's gaps of these glasses can miss those of real films by about 2 eV either way. Silica's is 9.9 eV against a measured 8.9 (Afanas'ev and Stesmans, 2000), and MgO's barriers on GaN are 2.3 eV for holes and 0.1 for electrons, against a measured 1.2 and 2.8 (Supardan and colleagues, 2019)."], "against_photoemission": "This very pair wasn't compared. In the check's Al₂O₃ on 4H-SiC, the insulator's conduction edge over the channel's valence edge is 0.82 eV below one group's measured value, and the barrier for holes is 0.71 eV above one group's measured value. This design may miss by another amount.", "quench_ps": 13.8, "partly_crystallised": false, "strongest_bragg_peak_of_the_cations": 0.242, "barriers_ev": {"electrons": 1.697, "holes": 2.671}, "r2scan_gap_at_one_k_point_ev": 2.783, "largest_force_left_ev_angstrom": 0.135, "structure_from_learned_potential": {"lattice_angstrom": [[9.228, 5.328, 0.0], [-9.228, 5.328, 0.0], [0.0, 0.0, 44.737]], "sites_fractional": [["Si", 0.0058, 0.5012, 0.6128], ["Si", 0.1695, 0.8377, 0.6111], ["Si", 0.0039, 0.0015, 0.6119], ["Si", 0.1695, 0.3374, 0.6108], ["Si", 0.3405, 0.6753, 0.6146], ["Si", 0.3407, 0.1697, 0.612], ["Si", 0.5007, 0.5024, 0.6126], ["Si", 0.6715, 0.8354, 0.614], ["Si", 0.5036, 0.0057, 0.6138], ["Si", 0.6709, 0.3396, 0.6122], ["Si", 0.8407, 0.6734, 0.6122], ["Si", 0.8331, 0.1673, 0.6121], ["C", 0.1713, 0.6695, 0.5996], ["C", 0.3372, 0.0028, 0.5983], ["C", 0.1718, 0.1703, 0.5992], ["C", 0.3357, 0.5063, 0.5988], ["C", 0.5053, 0.8386, 0.5999], ["C", 0.5033, 0.3373, 0.5979], ["C", 0.6697, 0.6681, 0.5994], ["C", 0.8365, 0.0021, 0.599], ["C", 0.6688, 0.1706, 0.5986], ["C", 0.8401, 0.5047, 0.5994], ["C", 0.0037, 0.8371, 0.5966], ["C", 0.001, 0.3339, 0.5981], ["Si", 0.1676, 0.6669, 0.5566], ["Si", 0.3342, 0.0006, 0.5562], ["Si", 0.1676, 0.1671, 0.5563], ["Si", 0.3339, 0.5018, 0.5564], ["Si", 0.5007, 0.8341, 0.557], ["Si", 0.5005, 0.3339, 0.5561], ["Si", 0.6671, 0.6669, 0.5567], ["Si", 0.8334, 0.9999, 0.5565], ["Si", 0.6666, 0.167, 0.5564], ["Si", 0.8347, 0.5009, 0.5565], ["Si", 0.0003, 0.8338, 0.5555], ["Si", 0.9997, 0.3333, 0.5559], ["C", 0.1667, 0.5, 0.5423], ["C", 0.3333, 0.8333, 0.5423], ["C", 0.1667, 1.0, 0.5423], ["C", 0.3333, 0.3333, 0.5423], ["C", 0.5, 0.6667, 0.5423], ["C", 0.5, 0.1667, 0.5423], ["C", 0.6667, 0.5, 0.5423], ["C", 0.8333, 0.8333, 0.5423], ["C", 0.6667, 1.0, 0.5423], ["C", 0.8333, 0.3333, 0.5423], ["C", 0.0, 0.6667, 0.5423], ["C", 0.0, 0.1667, 0.5423], ["Si", 0.1667, 0.5, 0.5], ["Si", 0.3333, 0.8333, 0.5], ["Si", 0.1667, 1.0, 0.5], ["Si", 0.3333, 0.3333, 0.5], ["Si", 0.5, 0.6667, 0.5], ["Si", 0.5, 0.1667, 0.5], ["Si", 0.6667, 0.5, 0.5], ["Si", 0.8333, 0.8333, 0.5], ["Si", 0.6667, 1.0, 0.5], ["Si", 0.8333, 0.3333, 0.5], ["Si", 0.0, 0.6667, 0.5], ["Si", 0.0, 0.1667, 0.5], ["C", 0.1667, 0.6667, 0.4859], ["C", 0.3333, 0.0, 0.4859], ["C", 0.1667, 0.1667, 0.4859], ["C", 0.3333, 0.5, 0.4859], ["C", 0.5, 0.8333, 0.4859], ["C", 0.5, 0.3333, 0.4859], ["C", 0.6667, 0.6667, 0.4859], ["C", 0.8333, 0.0, 0.4859], ["C", 0.6667, 0.1667, 0.4859], ["C", 0.8333, 0.5, 0.4859], ["C", 0.0, 0.8333, 0.4859], ["C", 0.0, 0.3333, 0.4859], ["Si", 0.1667, 0.6667, 0.4437], ["Si", 0.3333, 0.0, 0.4437], ["Si", 0.1667, 0.1667, 0.4437], ["Si", 0.3333, 0.5, 0.4437], ["Si", 0.5, 0.8333, 0.4437], ["Si", 0.5, 0.3333, 0.4437], ["Si", 0.6667, 0.6667, 0.4437], ["Si", 0.8333, 0.0, 0.4437], ["Si", 0.6667, 0.1667, 0.4437], ["Si", 0.8333, 0.5, 0.4437], ["Si", 0.0, 0.8333, 0.4437], ["Si", 0.0, 0.3333, 0.4437], ["C", 1.0, 0.5, 0.4298], ["C", 0.1667, 0.8333, 0.4298], ["C", 0.0, 0.0, 0.4298], ["C", 0.1667, 0.3333, 0.4298], ["C", 0.3333, 0.6667, 0.4298], ["C", 0.3333, 0.1667, 0.4298], ["C", 0.5, 0.5, 0.4298], ["C", 0.6667, 0.8333, 0.4298], ["C", 0.5, 1.0, 0.4298], ["C", 0.6667, 0.3333, 0.4298], ["C", 0.8333, 0.6667, 0.4298], ["C", 0.8333, 0.1667, 0.4298], ["Si", 1.0, 0.5, 0.3874], ["Si", 0.1667, 0.8333, 0.3874], ["Si", 0.0, 0.0, 0.3874], ["Si", 0.1667, 0.3333, 0.3874], ["Si", 0.3333, 0.6667, 0.3874], ["Si", 0.3333, 0.1667, 0.3874], ["Si", 0.5, 0.5, 0.3874], ["Si", 0.6667, 0.8333, 0.3874], ["Si", 0.5, 1.0, 0.3874], ["Si", 0.6667, 0.3333, 0.3874], ["Si", 0.8333, 0.6667, 0.3874], ["Si", 0.8333, 0.1667, 0.3874], ["C", 0.1667, 0.6667, 0.3733], ["C", 0.3333, 0.0, 0.3733], ["C", 0.1667, 0.1667, 0.3733], ["C", 0.3333, 0.5, 0.3733], ["C", 0.5, 0.8333, 0.3733], ["C", 0.5, 0.3333, 0.3733], ["C", 0.6667, 0.6667, 0.3733], ["C", 0.8333, 0.0, 0.3733], ["C", 0.6667, 0.1667, 0.3733], ["C", 0.8333, 0.5, 0.3733], ["C", 0.0, 0.8333, 0.3733], ["C", 0.0, 0.3333, 0.3733], ["H", 0.1667, 0.6667, 0.3494], ["H", 0.3333, 0.0, 0.3494], ["H", 0.1667, 0.1667, 0.3494], ["H", 0.3333, 0.5, 0.3494], ["H", 0.5, 0.8333, 0.3494], ["H", 0.5, 0.3333, 0.3494], ["H", 0.6667, 0.6667, 0.3494], ["H", 0.8333, 0.0, 0.3494], ["H", 0.6667, 0.1667, 0.3494], ["H", 0.8333, 0.5, 0.3494], ["H", 0.0, 0.8333, 0.3494], ["H", 0.0, 0.3333, 0.3494], ["Si", 0.9977, 0.5063, 0.0013], ["Si", 0.1714, 0.8381, 0.9989], ["Si", 0.999, 0.0051, 0.9981], ["Si", 0.1643, 0.3356, 0.9986], ["Si", 0.3315, 0.6668, 0.9988], ["Si", 0.3302, 0.1686, 0.9992], ["Si", 0.4968, 0.5007, 0.0004], ["Si", 0.6673, 0.8356, 0.0007], ["Si", 0.5021, 0.0061, 0.9997], ["Si", 0.6661, 0.3351, 0.0012], ["Si", 0.8252, 0.6642, 0.0003], ["Si", 0.8341, 0.1695, 0.001], ["C", 0.1665, 0.6706, 0.0139], ["C", 0.334, 0.0027, 0.0136], ["C", 0.1653, 0.1692, 0.0136], ["C", 0.33, 0.5008, 0.0136], ["C", 0.4984, 0.8365, 0.0128], ["C", 0.4984, 0.3333, 0.0136], ["C", 0.6643, 0.6679, 0.0154], ["C", 0.834, 0.0035, 0.0143], ["C", 0.6672, 0.1687, 0.0142], ["C", 0.8307, 0.5016, 0.0149], ["C", 0.9996, 0.8347, 0.011], ["C", 0.9989, 0.3382, 0.0137], ["Si", 0.1669, 0.6676, 0.0563], ["Si", 0.3332, 0.0001, 0.0561], ["Si", 0.1665, 0.1673, 0.0558], ["Si", 0.3325, 0.5, 0.0559], ["Si", 0.4994, 0.8337, 0.0558], ["Si", 0.4994, 0.3332, 0.0561], ["Si", 0.6663, 0.6668, 0.0567], ["Si", 0.8339, 0.0007, 0.0563], ["Si", 0.6666, 0.1666, 0.0566], ["Si", 0.8327, 0.5003, 0.0569], ["Si", 0.0002, 0.834, 0.0553], ["Si", 0.0001, 0.3342, 0.0563], ["C", 0.1667, 0.5, 0.0702], ["C", 0.3333, 0.8333, 0.0702], ["C", 0.1667, 1.0, 0.0702], ["C", 0.3333, 0.3333, 0.0702], ["C", 0.5, 0.6667, 0.0702], ["C", 0.5, 0.1667, 0.0702], ["C", 0.6667, 0.5, 0.0702], ["C", 0.8333, 0.8333, 0.0702], ["C", 0.6667, 1.0, 0.0702], ["C", 0.8333, 0.3333, 0.0702], ["C", 0.0, 0.6667, 0.0702], ["C", 0.0, 0.1667, 0.0702], ["Si", 0.1667, 0.5, 0.1126], ["Si", 0.3333, 0.8333, 0.1126], ["Si", 0.1667, 1.0, 0.1126], ["Si", 0.3333, 0.3333, 0.1126], ["Si", 0.5, 0.6667, 0.1126], ["Si", 0.5, 0.1667, 0.1126], ["Si", 0.6667, 0.5, 0.1126], ["Si", 0.8333, 0.8333, 0.1126], ["Si", 0.6667, 1.0, 0.1126], ["Si", 0.8333, 0.3333, 0.1126], ["Si", 0.0, 0.6667, 0.1126], ["Si", 0.0, 0.1667, 0.1126], ["C", 0.1667, 0.6667, 0.1267], ["C", 0.3333, 0.0, 0.1267], ["C", 0.1667, 0.1667, 0.1267], ["C", 0.3333, 0.5, 0.1267], ["C", 0.5, 0.8333, 0.1267], ["C", 0.5, 0.3333, 0.1267], ["C", 0.6667, 0.6667, 0.1267], ["C", 0.8333, 0.0, 0.1267], ["C", 0.6667, 0.1667, 0.1267], ["C", 0.8333, 0.5, 0.1267], ["C", 0.0, 0.8333, 0.1267], ["C", 0.0, 0.3333, 0.1267], ["Si", 0.1667, 0.6667, 0.1689], ["Si", 0.3333, 0.0, 0.1689], ["Si", 0.1667, 0.1667, 0.1689], ["Si", 0.3333, 0.5, 0.1689], ["Si", 0.5, 0.8333, 0.1689], ["Si", 0.5, 0.3333, 0.1689], ["Si", 0.6667, 0.6667, 0.1689], ["Si", 0.8333, 0.0, 0.1689], ["Si", 0.6667, 0.1667, 0.1689], ["Si", 0.8333, 0.5, 0.1689], ["Si", 0.0, 0.8333, 0.1689], ["Si", 0.0, 0.3333, 0.1689], ["C", 1.0, 0.5, 0.1828], ["C", 0.1667, 0.8333, 0.1828], ["C", 0.0, 0.0, 0.1828], ["C", 0.1667, 0.3333, 0.1828], ["C", 0.3333, 0.6667, 0.1828], ["C", 0.3333, 0.1667, 0.1828], ["C", 0.5, 0.5, 0.1828], ["C", 0.6667, 0.8333, 0.1828], ["C", 0.5, 1.0, 0.1828], ["C", 0.6667, 0.3333, 0.1828], ["C", 0.8333, 0.6667, 0.1828], ["C", 0.8333, 0.1667, 0.1828], ["Si", 1.0, 0.5, 0.2251], ["Si", 0.1667, 0.8333, 0.2251], ["Si", 0.0, 0.0, 0.2251], ["Si", 0.1667, 0.3333, 0.2251], ["Si", 0.3333, 0.6667, 0.2251], ["Si", 0.3333, 0.1667, 0.2251], ["Si", 0.5, 0.5, 0.2251], ["Si", 0.6667, 0.8333, 0.2251], ["Si", 0.5, 1.0, 0.2251], ["Si", 0.6667, 0.3333, 0.2251], ["Si", 0.8333, 0.6667, 0.2251], ["Si", 0.8333, 0.1667, 0.2251], ["C", 0.1667, 0.6667, 0.2392], ["C", 0.3333, 0.0, 0.2392], ["C", 0.1667, 0.1667, 0.2392], ["C", 0.3333, 0.5, 0.2392], ["C", 0.5, 0.8333, 0.2392], ["C", 0.5, 0.3333, 0.2392], ["C", 0.6667, 0.6667, 0.2392], ["C", 0.8333, 0.0, 0.2392], ["C", 0.6667, 0.1667, 0.2392], ["C", 0.8333, 0.5, 0.2392], ["C", 0.0, 0.8333, 0.2392], ["C", 0.0, 0.3333, 0.2392], ["H", 0.1667, 0.6667, 0.2631], ["H", 0.3333, 0.0, 0.2631], ["H", 0.1667, 0.1667, 0.2631], ["H", 0.3333, 0.5, 0.2631], ["H", 0.5, 0.8333, 0.2631], ["H", 0.5, 0.3333, 0.2631], ["H", 0.6667, 0.6667, 0.2631], ["H", 0.8333, 0.0, 0.2631], ["H", 0.6667, 0.1667, 0.2631], ["H", 0.8333, 0.5, 0.2631], ["H", 0.0, 0.8333, 0.2631], ["H", 0.0, 0.3333, 0.2631], ["Al", 0.1396, 0.2971, 0.7228], ["Al", 0.4116, 0.721, 0.8483], ["O", 0.695, 0.8806, 0.7571], ["O", 0.2209, 0.5134, 0.6941], ["Al", 0.9971, 0.1717, 0.9457], ["Al", 0.8603, 0.4938, 0.8804], ["O", 0.7, 0.9365, 0.8131], ["O", 0.6716, 0.8261, 0.965], ["O", 0.6774, 0.8335, 0.6498], ["O", 0.4819, 0.4919, 0.6488], ["Al", 0.1659, 0.6614, 0.9454], ["O", 0.2292, 0.9017, 0.7585], ["O", 0.7942, 0.6338, 0.9638], ["O", 0.3297, 0.0328, 0.8362], ["O", 0.9846, 0.289, 0.6939], ["O", 0.8517, 0.1027, 0.8558], ["Si", 0.3506, 0.6868, 0.6885], ["O", 0.7788, 0.4086, 0.7707], ["O", 0.1392, 0.323, 0.9627], ["Al", 0.378, 0.2239, 0.7243], ["O", 0.0566, 0.8434, 0.8098], ["O", 0.5198, 0.9943, 0.7567], ["O", 0.8328, 0.1676, 0.6486], ["O", 0.6928, 0.2178, 0.6928], ["Al", 0.4077, 0.1435, 0.8705], ["Si", 0.0958, 0.4146, 0.6696], ["O", 0.3782, 0.0689, 0.7079], ["Al", 0.8835, 0.7052, 0.7175], ["Al", 0.3129, 0.3496, 0.8331], ["Al", 0.6034, 0.532, 0.8349], ["Al", 0.9165, 0.7411, 0.8358], ["O", 0.9239, 0.3773, 0.8669], ["O", 0.2162, 0.1812, 0.8068], ["Al", 0.4858, 0.0244, 0.8262], ["O", 0.5776, 0.8559, 0.869], ["Al", 0.3463, 0.0222, 0.9446], ["O", 0.6275, 0.6763, 0.9114], ["Al", 0.9423, 0.3952, 0.7715], ["O", 0.6885, 0.3351, 0.964], ["O", 0.8006, 0.7834, 0.8586], ["O", 0.8118, 0.2064, 0.7547], ["O", 0.6983, 0.5012, 0.8648], ["O", 0.3457, 0.8236, 0.8746], ["Al", 0.7379, 0.6513, 0.8895], ["Al", 0.6873, 0.8322, 0.6879], ["O", 0.3947, 0.0522, 0.9067], ["O", 0.6426, 0.1426, 0.8045], ["O", 0.1103, 0.4018, 0.7519], ["O", 0.1165, 0.6262, 0.9092], ["Al", 0.4647, 0.3756, 0.7732], ["O", 0.5185, 0.3279, 0.6939], ["O", 0.209, 0.5954, 0.8467], ["O", 0.5045, 0.71, 0.7025], ["O", 0.311, 0.6617, 0.9628], ["O", 0.3593, 0.1799, 0.6493], ["Al", 0.8361, 0.2172, 0.8907], ["Al", 0.5894, 0.701, 0.7413], ["O", 0.6695, 0.347, 0.6482], ["Al", 0.8271, 0.4965, 0.9431], ["O", 0.2608, 0.2712, 0.6991], ["O", 0.0337, 0.132, 0.741], ["O", 0.0204, 0.4865, 0.6501], ["Al", 0.8164, 0.1402, 0.8138], ["Al", 0.1307, 0.236, 0.7799], ["Si", 0.8084, 0.1639, 0.6845], ["O", 0.4726, 0.588, 0.8419], ["O", 0.4852, 0.3919, 0.8111], ["Al", 0.2439, 0.555, 0.7753], ["O", 0.9937, 0.0214, 0.962], ["Al", 0.0362, 0.1461, 0.8702], ["O", 0.1684, 0.3433, 0.6481], ["Al", 0.3838, 0.3376, 0.6697], ["Al", 0.1674, 0.0216, 0.8255], ["O", 0.2308, 0.4226, 0.8017], ["Al", 0.071, 0.4167, 0.839], ["Al", 0.766, 0.5654, 0.7744], ["O", 0.5016, 0.0196, 0.6499], ["O", 0.9771, 0.1785, 0.9063], ["Al", 0.6398, 0.6652, 0.9487], ["O", 0.602, 0.5502, 0.7589], ["O", 0.5129, 0.0392, 0.9619], ["O", 0.5018, 0.5083, 0.9646], ["O", 0.1446, 0.3124, 0.8533], ["O", 0.4294, 0.6827, 0.765], ["O", 0.0211, 0.8434, 0.6972], ["O", 0.9431, 0.1167, 0.7912], ["Al", 0.854, 0.0595, 0.7545], ["O", 0.0681, 0.012, 0.8576], ["O", 0.2023, 0.8442, 0.9604], ["Al", 0.4845, 0.1374, 0.6745], ["O", 0.3023, 0.3107, 0.7525], ["O", 0.7384, 0.7404, 0.7137], ["O", 0.0989, 0.5992, 0.7792], ["O", 0.3154, 0.7909, 0.707], ["O", 0.8703, 0.6987, 0.6485], ["O", 0.5027, 0.2481, 0.7554], ["Al", 0.1643, 0.691, 0.8736], ["Al", 0.5162, 0.9686, 0.8879], ["O", 0.1577, 0.8433, 0.6475], ["O", 0.431, 0.8412, 0.815], ["O", 0.9924, 0.6617, 0.8592], ["O", 0.9196, 0.7055, 0.7566], ["O", 0.7679, 0.6231, 0.8117], ["O", 0.836, 0.5343, 0.7053], ["O", 0.3463, 0.6878, 0.6517], ["O", 0.7685, 0.0146, 0.7004], ["O", 0.9396, 0.3389, 0.8099], ["O", 0.9942, 0.5348, 0.9638], ["Al", 0.6396, 0.1957, 0.7658], ["O", 0.3744, 0.2819, 0.8639], ["Al", 0.0884, 0.7648, 0.776], ["Al", 0.3605, 0.93, 0.7332], ["Al", 0.7343, 0.9045, 0.8498], ["O", 0.3249, 0.1519, 0.963], ["O", 0.8346, 0.1721, 0.963], ["Si", 0.0173, 0.8438, 0.6622], ["Al", 0.7089, 0.395, 0.6862], ["Al", 0.5511, 0.8712, 0.7825], ["O", 0.5599, 0.1129, 0.8614], ["Al", 0.6899, 0.1827, 0.9428], ["O", 0.6745, 0.0762, 0.9104], ["O", 0.0102, 0.9842, 0.6484], ["O", 0.8461, 0.5987, 0.9105], ["O", 0.8039, 0.3425, 0.9165]]}, "structure_after_r2scan": {"lattice_angstrom": [[9.228, 5.328, 0.0], [-9.228, 5.328, 0.0], [0.0, 0.0, 44.737]], "sites_fractional": [["Si", 0.0031, 0.4968, 0.6129], ["Si", 0.1673, 0.8336, 0.6115], ["Si", 0.002, 0.9975, 0.6123], ["Si", 0.167, 0.3333, 0.6108], ["Si", 0.338, 0.6703, 0.6144], ["Si", 0.3382, 0.1653, 0.6118], ["Si", 0.4983, 0.4975, 0.6129], ["Si", 0.6689, 0.831, 0.6141], ["Si", 0.5012, 0.001, 0.6136], ["Si", 0.6689, 0.3354, 0.6124], ["Si", 0.8384, 0.6693, 0.6123], ["Si", 0.8307, 0.1627, 0.6121], ["C", 0.1691, 0.6658, 0.5998], ["C", 0.3348, 0.9987, 0.5983], ["C", 0.1696, 0.1666, 0.5993], ["C", 0.3339, 0.5022, 0.5988], ["C", 0.5032, 0.8345, 0.5999], ["C", 0.5016, 0.3334, 0.598], ["C", 0.6675, 0.6641, 0.5996], ["C", 0.8348, 0.9983, 0.5992], ["C", 0.6672, 0.167, 0.5987], ["C", 0.838, 0.5011, 0.5995], ["C", 0.0019, 0.8336, 0.5968], ["C", 0.9987, 0.3301, 0.5982], ["Si", 0.1672, 0.6663, 0.5568], ["Si", 0.3337, 0.9999, 0.5562], ["Si", 0.1672, 0.1664, 0.5564], ["Si", 0.3337, 0.5011, 0.5565], ["Si", 0.5005, 0.8335, 0.5571], ["Si", 0.5003, 0.3334, 0.5562], ["Si", 0.6666, 0.666, 0.5568], ["Si", 0.8333, 0.9992, 0.5566], ["Si", 0.6664, 0.1664, 0.5565], ["Si", 0.8344, 0.5003, 0.5566], ["Si", 0.0, 0.8334, 0.5557], ["Si", 0.9993, 0.3327, 0.5561], ["C", 0.1667, 0.5, 0.5423], ["C", 0.3333, 0.8333, 0.5423], ["C", 0.1667, 1.0, 0.5423], ["C", 0.3333, 0.3333, 0.5423], ["C", 0.5, 0.6667, 0.5423], ["C", 0.5, 0.1667, 0.5423], ["C", 0.6667, 0.5, 0.5423], ["C", 0.8333, 0.8333, 0.5423], ["C", 0.6667, 1.0, 0.5423], ["C", 0.8333, 0.3333, 0.5423], ["C", 0.0, 0.6667, 0.5423], ["C", 0.0, 0.1667, 0.5423], ["Si", 0.1667, 0.5, 0.5], ["Si", 0.3333, 0.8333, 0.5], ["Si", 0.1667, 1.0, 0.5], ["Si", 0.3333, 0.3333, 0.5], ["Si", 0.5, 0.6667, 0.5], ["Si", 0.5, 0.1667, 0.5], ["Si", 0.6667, 0.5, 0.5], ["Si", 0.8333, 0.8333, 0.5], ["Si", 0.6667, 1.0, 0.5], ["Si", 0.8333, 0.3333, 0.5], ["Si", 0.0, 0.6667, 0.5], ["Si", 0.0, 0.1667, 0.5], ["C", 0.1667, 0.6667, 0.4859], ["C", 0.3333, 0.0, 0.4859], ["C", 0.1667, 0.1667, 0.4859], ["C", 0.3333, 0.5, 0.4859], ["C", 0.5, 0.8333, 0.4859], ["C", 0.5, 0.3333, 0.4859], ["C", 0.6667, 0.6667, 0.4859], ["C", 0.8333, 0.0, 0.4859], ["C", 0.6667, 0.1667, 0.4859], ["C", 0.8333, 0.5, 0.4859], ["C", 0.0, 0.8333, 0.4859], ["C", 0.0, 0.3333, 0.4859], ["Si", 0.1667, 0.6667, 0.4437], ["Si", 0.3333, 0.0, 0.4437], ["Si", 0.1667, 0.1667, 0.4437], ["Si", 0.3333, 0.5, 0.4437], ["Si", 0.5, 0.8333, 0.4437], ["Si", 0.5, 0.3333, 0.4437], ["Si", 0.6667, 0.6667, 0.4437], ["Si", 0.8333, 0.0, 0.4437], ["Si", 0.6667, 0.1667, 0.4437], ["Si", 0.8333, 0.5, 0.4437], ["Si", 0.0, 0.8333, 0.4437], ["Si", 0.0, 0.3333, 0.4437], ["C", 1.0, 0.5, 0.4298], ["C", 0.1667, 0.8333, 0.4298], ["C", 0.0, 0.0, 0.4298], ["C", 0.1667, 0.3333, 0.4298], ["C", 0.3333, 0.6667, 0.4298], ["C", 0.3333, 0.1667, 0.4298], ["C", 0.5, 0.5, 0.4298], ["C", 0.6667, 0.8333, 0.4298], ["C", 0.5, 1.0, 0.4298], ["C", 0.6667, 0.3333, 0.4298], ["C", 0.8333, 0.6667, 0.4298], ["C", 0.8333, 0.1667, 0.4298], ["Si", 1.0, 0.5, 0.3874], ["Si", 0.1667, 0.8333, 0.3874], ["Si", 0.0, 0.0, 0.3874], ["Si", 0.1667, 0.3333, 0.3874], ["Si", 0.3333, 0.6667, 0.3874], ["Si", 0.3333, 0.1667, 0.3874], ["Si", 0.5, 0.5, 0.3874], ["Si", 0.6667, 0.8333, 0.3874], ["Si", 0.5, 1.0, 0.3874], ["Si", 0.6667, 0.3333, 0.3874], ["Si", 0.8333, 0.6667, 0.3874], ["Si", 0.8333, 0.1667, 0.3874], ["C", 0.1667, 0.6667, 0.3733], ["C", 0.3333, 0.0, 0.3733], ["C", 0.1667, 0.1667, 0.3733], ["C", 0.3333, 0.5, 0.3733], ["C", 0.5, 0.8333, 0.3733], ["C", 0.5, 0.3333, 0.3733], ["C", 0.6667, 0.6667, 0.3733], ["C", 0.8333, 0.0, 0.3733], ["C", 0.6667, 0.1667, 0.3733], ["C", 0.8333, 0.5, 0.3733], ["C", 0.0, 0.8333, 0.3733], ["C", 0.0, 0.3333, 0.3733], ["H", 0.1667, 0.6667, 0.3494], ["H", 0.3333, 0.0, 0.3494], ["H", 0.1667, 0.1667, 0.3494], ["H", 0.3333, 0.5, 0.3494], ["H", 0.5, 0.8333, 0.3494], ["H", 0.5, 0.3333, 0.3494], ["H", 0.6667, 0.6667, 0.3494], ["H", 0.8333, 0.0, 0.3494], ["H", 0.6667, 0.1667, 0.3494], ["H", 0.8333, 0.5, 0.3494], ["H", 0.0, 0.8333, 0.3494], ["H", 0.0, 0.3333, 0.3494], ["Si", 0.9971, 0.5035, 0.0017], ["Si", 0.1701, 0.8354, 0.9991], ["Si", 0.9979, 0.002, 0.9983], ["Si", 0.1623, 0.3322, 0.9985], ["Si", 0.3313, 0.6646, 0.9992], ["Si", 0.3292, 0.166, 0.9991], ["Si", 0.496, 0.499, 0.0001], ["Si", 0.6662, 0.8331, 0.0003], ["Si", 0.5007, 0.0037, 0.9996], ["Si", 0.6653, 0.3326, 0.0013], ["Si", 0.8248, 0.6621, 0.0005], ["Si", 0.8322, 0.1666, 0.0009], ["C", 0.166, 0.6684, 0.0141], ["C", 0.333, 0.0005, 0.0137], ["C", 0.1647, 0.1669, 0.0136], ["C", 0.3291, 0.4981, 0.0135], ["C", 0.4981, 0.8348, 0.0128], ["C", 0.4977, 0.3317, 0.0134], ["C", 0.6637, 0.6662, 0.0153], ["C", 0.8326, 0.0009, 0.0142], ["C", 0.6659, 0.1664, 0.0143], ["C", 0.8302, 0.4996, 0.015], ["C", 0.9988, 0.8324, 0.0112], ["C", 0.9975, 0.3356, 0.0137], ["Si", 0.1668, 0.6673, 0.0563], ["Si", 0.3331, 0.9997, 0.0561], ["Si", 0.1665, 0.167, 0.0557], ["Si", 0.3323, 0.4993, 0.0558], ["Si", 0.4995, 0.8335, 0.0557], ["Si", 0.4992, 0.3329, 0.0559], ["Si", 0.6661, 0.6665, 0.0566], ["Si", 0.8335, 0.0002, 0.0562], ["Si", 0.6664, 0.1661, 0.0565], ["Si", 0.8325, 0.4999, 0.0568], ["Si", 1.0, 0.8334, 0.0553], ["Si", 0.9998, 0.3337, 0.0562], ["C", 0.1667, 0.5, 0.0702], ["C", 0.3333, 0.8333, 0.0702], ["C", 0.1667, 1.0, 0.0702], ["C", 0.3333, 0.3333, 0.0702], ["C", 0.5, 0.6667, 0.0702], ["C", 0.5, 0.1667, 0.0702], ["C", 0.6667, 0.5, 0.0702], ["C", 0.8333, 0.8333, 0.0702], ["C", 0.6667, 1.0, 0.0702], ["C", 0.8333, 0.3333, 0.0702], ["C", 0.0, 0.6667, 0.0702], ["C", 0.0, 0.1667, 0.0702], ["Si", 0.1667, 0.5, 0.1126], ["Si", 0.3333, 0.8333, 0.1126], ["Si", 0.1667, 1.0, 0.1126], ["Si", 0.3333, 0.3333, 0.1126], ["Si", 0.5, 0.6667, 0.1126], ["Si", 0.5, 0.1667, 0.1126], ["Si", 0.6667, 0.5, 0.1126], ["Si", 0.8333, 0.8333, 0.1126], ["Si", 0.6667, 1.0, 0.1126], ["Si", 0.8333, 0.3333, 0.1126], ["Si", 0.0, 0.6667, 0.1126], ["Si", 0.0, 0.1667, 0.1126], ["C", 0.1667, 0.6667, 0.1267], ["C", 0.3333, 0.0, 0.1267], ["C", 0.1667, 0.1667, 0.1267], ["C", 0.3333, 0.5, 0.1267], ["C", 0.5, 0.8333, 0.1267], ["C", 0.5, 0.3333, 0.1267], ["C", 0.6667, 0.6667, 0.1267], ["C", 0.8333, 0.0, 0.1267], ["C", 0.6667, 0.1667, 0.1267], ["C", 0.8333, 0.5, 0.1267], ["C", 0.0, 0.8333, 0.1267], ["C", 0.0, 0.3333, 0.1267], ["Si", 0.1667, 0.6667, 0.1689], ["Si", 0.3333, 0.0, 0.1689], ["Si", 0.1667, 0.1667, 0.1689], ["Si", 0.3333, 0.5, 0.1689], ["Si", 0.5, 0.8333, 0.1689], ["Si", 0.5, 0.3333, 0.1689], ["Si", 0.6667, 0.6667, 0.1689], ["Si", 0.8333, 0.0, 0.1689], ["Si", 0.6667, 0.1667, 0.1689], ["Si", 0.8333, 0.5, 0.1689], ["Si", 0.0, 0.8333, 0.1689], ["Si", 0.0, 0.3333, 0.1689], ["C", 1.0, 0.5, 0.1828], ["C", 0.1667, 0.8333, 0.1828], ["C", 0.0, 0.0, 0.1828], ["C", 0.1667, 0.3333, 0.1828], ["C", 0.3333, 0.6667, 0.1828], ["C", 0.3333, 0.1667, 0.1828], ["C", 0.5, 0.5, 0.1828], ["C", 0.6667, 0.8333, 0.1828], ["C", 0.5, 1.0, 0.1828], ["C", 0.6667, 0.3333, 0.1828], ["C", 0.8333, 0.6667, 0.1828], ["C", 0.8333, 0.1667, 0.1828], ["Si", 1.0, 0.5, 0.2251], ["Si", 0.1667, 0.8333, 0.2251], ["Si", 0.0, 0.0, 0.2251], ["Si", 0.1667, 0.3333, 0.2251], ["Si", 0.3333, 0.6667, 0.2251], ["Si", 0.3333, 0.1667, 0.2251], ["Si", 0.5, 0.5, 0.2251], ["Si", 0.6667, 0.8333, 0.2251], ["Si", 0.5, 1.0, 0.2251], ["Si", 0.6667, 0.3333, 0.2251], ["Si", 0.8333, 0.6667, 0.2251], ["Si", 0.8333, 0.1667, 0.2251], ["C", 0.1667, 0.6667, 0.2392], ["C", 0.3333, 0.0, 0.2392], ["C", 0.1667, 0.1667, 0.2392], ["C", 0.3333, 0.5, 0.2392], ["C", 0.5, 0.8333, 0.2392], ["C", 0.5, 0.3333, 0.2392], ["C", 0.6667, 0.6667, 0.2392], ["C", 0.8333, 0.0, 0.2392], ["C", 0.6667, 0.1667, 0.2392], ["C", 0.8333, 0.5, 0.2392], ["C", 0.0, 0.8333, 0.2392], ["C", 0.0, 0.3333, 0.2392], ["H", 0.1667, 0.6667, 0.2631], ["H", 0.3333, 0.0, 0.2631], ["H", 0.1667, 0.1667, 0.2631], ["H", 0.3333, 0.5, 0.2631], ["H", 0.5, 0.8333, 0.2631], ["H", 0.5, 0.3333, 0.2631], ["H", 0.6667, 0.6667, 0.2631], ["H", 0.8333, 0.0, 0.2631], ["H", 0.6667, 0.1667, 0.2631], ["H", 0.8333, 0.5, 0.2631], ["H", 0.0, 0.8333, 0.2631], ["H", 0.0, 0.3333, 0.2631], ["Al", 0.1234, 0.2726, 0.7217], ["Al", 0.4005, 0.711, 0.8482], ["O", 0.6786, 0.8587, 0.7559], ["O", 0.2112, 0.503, 0.6941], ["Al", 0.9923, 0.1633, 0.9457], ["Al", 0.8566, 0.4676, 0.8832], ["O", 0.684, 0.8981, 0.8128], ["O", 0.6691, 0.8216, 0.9646], ["O", 0.6716, 0.8256, 0.65], ["O", 0.4771, 0.4818, 0.6491], ["Al", 0.1659, 0.6563, 0.946], ["O", 0.2134, 0.8739, 0.7584], ["O", 0.7931, 0.6299, 0.9639], ["O", 0.3256, 0.0241, 0.8339], ["O", 0.9775, 0.2756, 0.6936], ["O", 0.8467, 0.0865, 0.8555], ["Si", 0.3432, 0.6734, 0.688], ["O", 0.7668, 0.3816, 0.7711], ["O", 0.1341, 0.3158, 0.9627], ["Al", 0.3662, 0.2036, 0.7239], ["O", 0.0396, 0.8064, 0.811], ["O", 0.5056, 0.9721, 0.7563], ["O", 0.8268, 0.1582, 0.6487], ["O", 0.6847, 0.2028, 0.6929], ["Al", 0.3984, 0.1305, 0.8689], ["Si", 0.0878, 0.4045, 0.6695], ["O", 0.3648, 0.0498, 0.7075], ["Al", 0.8757, 0.6893, 0.7176], ["Al", 0.2817, 0.2999, 0.8291], ["Al", 0.5697, 0.4729, 0.8394], ["Al", 0.8949, 0.6888, 0.8352], ["O", 0.9232, 0.3572, 0.8678], ["O", 0.1858, 0.1385, 0.8056], ["Al", 0.4776, 0.0058, 0.8255], ["O", 0.5666, 0.8447, 0.8687], ["Al", 0.3431, 0.0183, 0.9443], ["O", 0.6376, 0.6697, 0.9108], ["Al", 0.9279, 0.3646, 0.7723], ["O", 0.6885, 0.3309, 0.9642], ["O", 0.8126, 0.7667, 0.8584], ["O", 0.8001, 0.1845, 0.7527], ["O", 0.6977, 0.4812, 0.8673], ["O", 0.3328, 0.8136, 0.8729], ["Al", 0.7498, 0.6416, 0.89], ["Al", 0.6794, 0.8169, 0.6878], ["O", 0.3859, 0.046, 0.9059], ["O", 0.6356, 0.1121, 0.8037], ["O", 0.0987, 0.3723, 0.7522], ["O", 0.1215, 0.6122, 0.91], ["Al", 0.4546, 0.3569, 0.7712], ["O", 0.5099, 0.3109, 0.6942], ["O", 0.2079, 0.5695, 0.8481], ["O", 0.4958, 0.6933, 0.702], ["O", 0.3118, 0.6591, 0.9632], ["O", 0.3545, 0.1711, 0.6492], ["Al", 0.8278, 0.1885, 0.8885], ["Al", 0.5785, 0.6795, 0.7406], ["O", 0.6663, 0.3407, 0.6484], ["Al", 0.8272, 0.4916, 0.944], ["O", 0.2542, 0.2597, 0.6988], ["O", 0.0187, 0.106, 0.7394], ["O", 0.014, 0.4782, 0.6502], ["Al", 0.8049, 0.1017, 0.8156], ["Al", 0.1088, 0.2003, 0.7777], ["Si", 0.8007, 0.1501, 0.6843], ["O", 0.52, 0.6188, 0.8421], ["O", 0.4563, 0.3773, 0.8087], ["Al", 0.2309, 0.5259, 0.7753], ["O", 0.9918, 0.0152, 0.9623], ["Al", 0.0196, 0.1158, 0.8705], ["O", 0.162, 0.3357, 0.6481], ["Al", 0.3797, 0.3276, 0.6698], ["Al", 0.1492, 0.9846, 0.8261], ["O", 0.2134, 0.3927, 0.8023], ["Al", 0.0642, 0.3886, 0.839], ["Al", 0.7524, 0.5375, 0.7745], ["O", 0.4965, 0.0102, 0.6498], ["O", 0.9671, 0.1571, 0.9065], ["Al", 0.6415, 0.6624, 0.9483], ["O", 0.5932, 0.5284, 0.7573], ["O", 0.5101, 0.0362, 0.9617], ["O", 0.5015, 0.5078, 0.9643], ["O", 0.1379, 0.2829, 0.8535], ["O", 0.416, 0.6552, 0.7649], ["O", 0.0134, 0.8304, 0.6977], ["O", 0.9225, 0.0846, 0.7892], ["Al", 0.8368, 0.0357, 0.7522], ["O", 0.0939, 0.0093, 0.8615], ["O", 0.2007, 0.8396, 0.9605], ["Al", 0.4727, 0.1218, 0.6744], ["O", 0.2872, 0.2798, 0.7524], ["O", 0.73, 0.7236, 0.7133], ["O", 0.0861, 0.5707, 0.7794], ["O", 0.3091, 0.778, 0.7064], ["O", 0.8665, 0.693, 0.6487], ["O", 0.493, 0.2268, 0.755], ["Al", 0.1569, 0.6671, 0.8739], ["Al", 0.5079, 0.9568, 0.8872], ["O", 0.1541, 0.8377, 0.6479], ["O", 0.417, 0.8215, 0.8144], ["O", 0.9852, 0.6284, 0.8592], ["O", 0.9061, 0.6809, 0.7572], ["O", 0.7442, 0.5725, 0.8128], ["O", 0.8292, 0.5191, 0.7054], ["O", 0.3416, 0.6776, 0.6514], ["O", 0.7626, 0.0008, 0.7004], ["O", 0.9292, 0.3075, 0.8103], ["O", 0.9941, 0.5312, 0.9643], ["Al", 0.6299, 0.1722, 0.7652], ["O", 0.4052, 0.2953, 0.8591], ["Al", 0.0749, 0.7353, 0.7762], ["Al", 0.3474, 0.9111, 0.7332], ["Al", 0.6752, 0.8056, 0.8459], ["O", 0.3233, 0.1478, 0.9631], ["O", 0.8305, 0.1659, 0.9629], ["Si", 0.013, 0.8366, 0.6626], ["Al", 0.7013, 0.38, 0.6864], ["Al", 0.5383, 0.8479, 0.7821], ["O", 0.5495, 0.0988, 0.8604], ["Al", 0.6876, 0.1776, 0.942], ["O", 0.665, 0.0659, 0.91], ["O", 0.0078, 0.9784, 0.6489], ["O", 0.8575, 0.5931, 0.9112], ["O", 0.7986, 0.3344, 0.9163]]}, "definitions": "The barrier for holes is the channel's valence edge less the insulator's, and that for electrons is the insulator's conduction edge less the channel's. By our own rule, the glass's valence edge passes over one filled level for every 20 anions, which in oxides usually puts it 0.2 to 0.7 eV under the highest, and with nitrogen can put it further. Its conduction edge passes over up to as many empty levels that are spread over fewer than ten atoms.", "run_times": ["r²SCAN and HSE06 on the channel's crystal (8 atoms): 8 s on 16 vCPUs (Intel Xeon).", "melt, quench and vibrations of the glass with PET-MAD, 6 runs (125 atoms): 2,697 to 4,099 s each on 4 vCPUs (AMD EPYC).", "r²SCAN relaxation of the glass in the DFT code, 6 runs (125 atoms): 99 to 333 s each on 16 vCPUs (AMD EPYC, Intel Xeon).", "levels of the glass in the DFT code, once with HSE06 and twice with dielectric-dependent PBE0, 6 runs (125 atoms): 133 to 356 s each on 16 vCPUs (AMD EPYC, Intel Xeon).", "melt and quench of the insulator on the channel with PET-MAD, 10 runs (292 atoms): 737 to 6,252 s each on 16 vCPUs (AMD EPYC, Intel Xeon).", "r²SCAN relaxation of the stack in the DFT code, 10 runs (388 atoms): 120 to 407 s each on 16 vCPUs (AMD EPYC, Intel Xeon)."]}